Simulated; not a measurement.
{"material": "amorphous SiO₂/largely crystalline HfO₂ with an oxide layer of 75% Ba and 25% Po", "family": "dipole layers between amorphous silica and largely crystalline hafnia", "design": {"dopant": "Ba", "codopant": "Po", "share": 25}, "added_cations_1e14_per_cm2": {"Ba": 5.44, "Po": 1.81}, "method": "Learned potentials made this structure. NEP89 quenched the two films, and PET-MAD relaxed them, and then, with every mass set to 25 u, melted the middle of the stack at 5000 K, held it at 3200 K for 4.5 ps, cooled it to 1400 K in 9 ps and then to 100 K, and relaxed it. r²SCAN at 500 eV (PAW, Γ point, dipole correction) then relaxed it for up to 12 steps, towards 0.12 eV/Å. Atoms tagged 0 stayed where the potentials put them, and those tagged 2 moved as one body. The undoped stacks' and crystalline oxides' values were calculated beforehand in the DFT code, with the same PAW files. A threshold shift is the vacuum step of a blank, which is the same stack with a layer of HfO₂, less this stack's.", "check_against_measurements": "This method missed its check: for six elements, differences between mean shifts were 0.32 V off, where 0.25 was allowed and predicting no change gives 0.44. That supports a large change's direction, and not its size. The other quantities are unchecked. No measured shift was compared for Ba. No measured shift was compared for Po.", "limits": "There is no silicon channel, gate metal or fixed charge, and the layer was put at the interface by hand. The potentials have no explicit long-range electrostatics. PET-MAD's energies favour large dipoles more than r²SCAN's do, so it probably exaggerates differences between layers. The slab's free faces can set its gap. The melt's height is fixed by an assumed volume for each oxide, which the added thickness mostly repeats.", "note": "This is one small glass. Its step scatters from glass to glass by 0.6 to 1.2 V, depending on the layer, so only the mean of many is a prediction. A state's shares are as the DFT code divides it among the atoms, and another division would give other shares.", "zero_of_the_shifts": "The blank only adds HfO₂ to HfO₂, which should shift nothing, yet its vacuum step lies 0.26 ± 0.05 V from that of the stack with no layer, for an unknown cause. So the zero of these shifts is unsure by about that much, and those from the blank were mostly more negative than the measured ones.", "threshold_shift_of_all_cells_V": {"mean": -1.208, "standard_error": 0.083, "cells": 128, "mean_from_the_stack_with_no_layer": -0.944}, "r2SCAN": {"vacuum_step_hafnia_less_silica_eV": 1.144, "slab_gap_eV": 3.304, "highest_filled_state_shares": {"Si": 0.0, "O": 0.95, "Hf": 0.05, "Ba": 0.0, "Po": 0.0}, "lowest_empty_state_shares": {"Si": 0.18, "O": 0.69, "Hf": 0.01, "Ba": 0.05, "Po": 0.08}, "threshold_shift_V": -3.449, "largest_force_left_eV_per_angstrom": 0.838, "dopants": {"Ba": {"effective_coordination_number": 6.11, "oxygen_bond_angstrom": 2.746, "share_of_its_oxygens_on_Si": 0.43, "share_of_its_oxygens_on_Hf": 0.53}, "Po": {"effective_coordination_number": 3.19, "oxygen_bond_angstrom": 2.03, "share_of_its_oxygens_on_Si": 0.29, "share_of_its_oxygens_on_Hf": 0.57}}, "Si_O_Si_bridges": 45, "oxygens_on_one_Si": 7, "O_O_bonds": 0}, "structure_from_the_learned_potentials": {"cell_angstrom": [10.5, 10.5, 30.0], "elements": "Si O Si Si Si O O Si O O Si O O O O O Si O Si O O O O Si O Si Si O O O O Si O O O Si Si Si O O O Si Si Si Si O Si O O O O O O Si O O Si O O O O O O O O O Si O O Si O O Hf Hf O O O O Hf O Hf O O O O O O O Hf O O O O Hf Hf O O O Hf Hf O O Hf Hf O O O Hf O O O O O O O Hf Hf O Hf O O O O O O O O Hf O Hf O Hf Hf O O Hf O Hf O Hf O Hf Hf O O Ba Ba Ba O O Ba O O Ba O Po Po O O O Ba O", "tags": "000101000001100001110101011000110100001110110110101011000011010011101011212221211122111211212222122122212211221122212211112211121211211221221111111111111111111111", "positions_angstrom": [[4.517, 4.554, 6.385], [3.075, 4.313, 7.079], [4.161, 9.939, 6.402], [9.783, 7.207, 12.164], [8.043, 7.101, 6.468], [4.387, 0.425, 10.353], [4.951, 3.144, 5.729], [3.866, 0.668, 8.883], [1.1, 3.578, 8.745], [8.564, 9.489, 8.834], [5.426, 1.963, 6.746], [7.756, 9.694, 11.522], [9.024, 3.154, 13.278], [9.339, 2.092, 8.474], [1.422, 2.11, 6.638], [8.844, 5.83, 5.872], [1.598, 0.598, 7.219], [8.229, 7.509, 13.017], [4.26, 1.163, 11.784], [9.232, 7.721, 10.674], [9.036, 8.365, 6.53], [2.594, 7.418, 13.585], [6.899, 2.22, 7.311], [7.108, 8.547, 12.521], [2.257, 0.732, 8.697], [5.063, 6.587, 11.316], [8.921, 9.287, 10.407], [7.51, 6.721, 7.966], [4.508, 1.939, 8.1], [8.569, 0.456, 6.577], [0.396, 0.785, 16.233], [0.651, 9.878, 12.042], [5.689, 4.797, 7.492], [5.215, 2.417, 11.818], [2.621, 10.382, 6.183], [6.006, 6.187, 8.264], [9.541, 4.578, 6.587], [8.461, 1.982, 7.092], [5.934, 7.881, 11.632], [5.564, 6.011, 9.815], [10.239, 10.214, 10.741], [9.264, 9.726, 7.367], [2.276, 7.647, 11.989], [2.66, 7.896, 15.167], [1.624, 3.633, 7.192], [2.735, 1.817, 11.692], [1.709, 2.142, 12.92], [5.227, 0.574, 5.931], [5.005, 5.36, 12.318], [0.638, 4.596, 6.328], [0.929, 6.873, 11.628], [5.017, 7.252, 7.544], [0.805, 0.762, 12.954], [4.972, 9.997, 14.356], [9.304, 4.631, 8.221], [4.519, 5.859, 5.394], [5.155, 7.275, 5.917], [0.322, 10.137, 7.411], [7.056, 4.329, 17.985], [4.357, 0.091, 12.976], [6.736, 7.377, 5.533], [1.232, 8.179, 15.84], [4.384, 8.617, 5.496], [4.37, 9.854, 8.042], [9.622, 5.577, 12.498], [9.705, 3.625, 10.654], [9.884, 3.998, 12.26], [8.979, 3.137, 6.07], [3.868, 9.034, 15.128], [10.008, 3.449, 9.106], [3.491, 7.052, 11.073], [2.114, 9.26, 11.699], [3.766, 2.995, 23.085], [0.342, 6.15, 20.063], [9.009, 1.584, 22.6], [3.768, 1.622, 24.56], [2.019, 4.112, 22.783], [6.666, 7.58, 18.187], [0.267, 2.998, 23.081], [1.754, 9.624, 18.541], [9.031, 9.165, 20.329], [9.279, 1.907, 18.509], [5.515, 1.584, 22.599], [3.764, 6.882, 24.531], [3.251, 0.719, 20.448], [1.905, 4.822, 19.754], [5.575, 1.847, 18.849], [2.021, 9.369, 22.771], [5.413, 7.714, 19.916], [7.161, 2.92, 20.865], [7.267, 4.443, 24.604], [1.994, 4.36, 16.353], [3.763, 4.44, 24.606], [0.27, 8.252, 23.052], [5.515, 5.59, 24.169], [9.015, 4.11, 22.789], [8.859, 6.314, 16.883], [3.772, 9.678, 24.59], [9.02, 0.328, 24.177], [10.079, 7.861, 17.207], [5.514, 4.11, 22.794], [0.269, 4.443, 24.598], [7.269, 8.249, 23.056], [5.688, 3.846, 19.48], [0.266, 6.882, 24.523], [5.512, 6.837, 22.577], [0.058, 0.248, 20.379], [7.837, 5.986, 18.824], [5.524, 9.367, 22.774], [2.019, 6.842, 22.573], [2.511, 2.488, 14.273], [9.418, 4.898, 19.632], [7.264, 1.624, 24.561], [0.271, 9.68, 24.59], [0.269, 1.624, 24.551], [8.932, 2.003, 20.452], [3.771, 8.25, 23.053], [7.264, 6.883, 24.532], [5.307, 0.862, 20.512], [3.622, 8.338, 20.935], [9.332, 7.39, 19.231], [8.209, 1.451, 15.608], [9.011, 6.839, 22.574], [7.273, 9.679, 24.595], [6.234, 5.722, 20.072], [1.004, 6.634, 18.217], [0.418, 8.191, 20.934], [2.018, 5.59, 24.162], [6.308, 9.1, 13.878], [7.264, 2.996, 23.087], [0.261, 2.898, 21.009], [0.366, 0.573, 18.272], [9.016, 5.59, 24.164], [5.398, 9.697, 19.512], [7.314, 8.227, 20.925], [5.522, 0.328, 24.178], [2.022, 1.586, 22.598], [2.149, 2.814, 20.313], [9.019, 9.367, 22.772], [2.022, 0.328, 24.176], [7.785, 0.322, 20.324], [2.107, 9.564, 20.453], [2.832, 5.607, 17.991], [9.432, 9.563, 18.277], [4.027, 6.949, 18.644], [6.314, 6.746, 15.826], [6.6, 2.835, 13.865], [7.032, 10.495, 17.559], [3.362, 6.571, 15.886], [8.874, 8.964, 15.852], [3.587, 4.05, 10.454], [4.087, 4.093, 18.304], [4.768, 4.167, 15.27], [3.59, 1.946, 16.81], [1.668, 2.126, 18.549], [2.988, 4.713, 14.604], [9.517, 0.133, 14.876], [0.996, 3.543, 12.466], [4.089, 3.098, 20.908], [5.406, 0.632, 15.367], [9.662, 3.669, 16.746], [10.361, 8.734, 12.902]]}, "structure_after_r2SCAN": {"cell_angstrom": [10.5, 10.5, 30.0], "elements": "Si O Si Si Si O O Si O O Si O O O O O Si O Si O O O O Si O Si Si O O O O Si O O O Si Si Si O O O Si Si Si Si O Si O O O O O O Si O O Si O O O O O O O O O Si O O Si O O Hf Hf O O O O Hf O Hf O O O O O O O Hf O O O O Hf Hf O O O Hf Hf O O Hf Hf O O O Hf O O O O O O O Hf Hf O Hf O O O O O O O O Hf O Hf O Hf Hf O O Hf O Hf O Hf O Hf Hf O O Ba Ba Ba O O Ba O O Ba O Po Po O O O Ba O", "tags": "000101000001100001110101011000110100001110110110101011000011010011101011212221211122111211212222122122212211221122212211112211121211211221221111111111111111111111", "positions_angstrom": [[4.517, 4.554, 6.385], [3.075, 4.313, 7.079], [4.161, 9.939, 6.402], [10.171, 7.409, 12.123], [8.043, 7.101, 6.468], [4.526, 0.497, 10.3], [4.951, 3.144, 5.729], [3.866, 0.668, 8.883], [1.1, 3.578, 8.745], [8.564, 9.489, 8.834], [5.426, 1.963, 6.746], [7.899, 9.646, 11.474], [9.653, 3.403, 13.371], [9.339, 2.092, 8.474], [1.422, 2.11, 6.638], [8.844, 5.83, 5.872], [1.598, 0.598, 7.219], [8.704, 7.619, 13.042], [4.687, 1.238, 11.738], [9.664, 7.889, 10.607], [9.036, 8.365, 6.53], [3.198, 8.046, 13.459], [6.899, 2.22, 7.311], [7.45, 8.51, 12.587], [2.257, 0.732, 8.697], [5.144, 6.67, 11.301], [9.088, 9.385, 10.37], [7.51, 6.721, 7.966], [4.508, 1.939, 8.1], [8.569, 0.456, 6.577], [0.995, 1.151, 16.076], [0.819, 10.205, 11.841], [5.689, 4.797, 7.492], [5.745, 2.396, 11.689], [2.621, 10.382, 6.183], [6.006, 6.187, 8.264], [9.541, 4.578, 6.587], [8.461, 1.982, 7.092], [6.343, 7.588, 11.849], [5.642, 6.036, 9.817], [10.293, 10.487, 10.599], [9.264, 9.726, 7.367], [2.637, 8.091, 11.934], [3.204, 8.278, 15.092], [1.624, 3.633, 7.192], [3.222, 2.014, 11.763], [2.014, 2.434, 12.771], [5.227, 0.574, 5.931], [4.696, 5.392, 12.163], [0.638, 4.596, 6.328], [1.349, 7.119, 11.869], [5.017, 7.252, 7.544], [1.048, 1.111, 12.669], [5.465, 10.205, 14.298], [9.304, 4.631, 8.221], [4.519, 5.859, 5.394], [5.155, 7.275, 5.917], [0.322, 10.137, 7.411], [7.694, 4.828, 17.785], [4.753, 0.098, 12.876], [6.736, 7.377, 5.533], [1.757, 8.534, 15.705], [4.384, 8.617, 5.496], [4.37, 9.854, 8.042], [9.955, 5.738, 12.184], [9.727, 3.599, 10.655], [10.26, 4.173, 12.129], [8.979, 3.137, 6.07], [4.39, 9.416, 15.261], [10.008, 3.449, 9.106], [3.814, 7.577, 10.927], [2.26, 9.604, 11.403], [4.515, 3.488, 22.906], [1.08, 6.584, 19.975], [9.758, 2.077, 22.421], [4.517, 2.116, 24.381], [2.768, 4.606, 22.604], [7.432, 8.004, 18.148], [1.016, 3.491, 22.902], [2.525, 10.116, 18.36], [9.758, 9.617, 20.193], [10.008, 2.357, 18.351], [6.264, 2.077, 22.42], [4.513, 7.375, 24.352], [4.027, 1.17, 20.316], [2.642, 5.244, 19.64], [6.312, 2.255, 18.699], [2.77, 9.862, 22.592], [6.146, 8.098, 19.822], [7.886, 3.38, 20.672], [8.016, 4.936, 24.425], [2.518, 4.711, 16.338], [4.512, 4.933, 24.427], [1.019, 8.746, 22.873], [6.264, 6.084, 23.99], [9.764, 4.603, 22.61], [9.568, 6.658, 16.824], [4.521, 10.172, 24.411], [9.768, 0.821, 23.998], [10.705, 8.238, 17.113], [6.263, 4.604, 22.615], [1.018, 4.936, 24.419], [8.018, 8.742, 22.877], [6.35, 4.259, 19.323], [1.015, 7.376, 24.344], [6.261, 7.331, 22.398], [0.801, 0.708, 20.216], [8.592, 6.37, 18.771], [6.273, 9.86, 22.595], [2.768, 7.335, 22.394], [2.598, 2.871, 14.198], [10.163, 5.305, 19.54], [8.013, 2.118, 24.382], [1.02, 10.173, 24.411], [1.017, 2.117, 24.372], [9.667, 2.485, 20.288], [4.52, 8.743, 22.874], [8.013, 7.376, 24.353], [6.145, 1.263, 20.378], [4.334, 8.749, 20.74], [10.045, 7.802, 19.15], [8.731, 1.792, 15.559], [9.76, 7.332, 22.395], [8.022, 10.173, 24.416], [6.958, 6.105, 19.971], [1.728, 7.11, 18.14], [1.175, 8.669, 20.757], [2.767, 6.084, 23.983], [6.699, 9.158, 13.898], [8.013, 3.49, 22.908], [0.992, 3.361, 20.841], [1.062, 1.007, 18.121], [9.765, 6.084, 23.985], [6.123, 10.086, 19.41], [8.044, 8.673, 20.766], [6.27, 0.822, 23.999], [2.771, 2.079, 22.419], [2.884, 3.147, 20.214], [9.768, 9.861, 22.593], [2.771, 0.822, 23.997], [8.492, 0.785, 20.189], [2.857, 10.025, 20.272], [3.473, 5.973, 17.898], [10.14, 9.989, 18.166], [4.843, 7.266, 18.389], [6.569, 6.802, 16.144], [7.107, 3.026, 13.764], [7.663, 10.754, 17.445], [3.856, 6.882, 15.694], [9.464, 9.342, 15.783], [3.804, 4.022, 10.261], [4.82, 4.498, 18.037], [5.108, 4.337, 14.994], [4.282, 2.275, 16.737], [2.395, 2.525, 18.431], [3.327, 4.991, 14.516], [10.046, 0.501, 14.838], [1.399, 3.77, 12.017], [4.815, 3.613, 20.718], [5.997, 0.97, 15.087], [10.229, 4.049, 16.507], [10.623, 9.075, 12.766]]}, "run_times": ["melt and quench of 2 cells with the learned potential PET-MAD, 64 runs (162 atoms): 1,970 to 12,846 s each on 4 vCPUs (AMD EPYC, Intel Xeon).", "r²SCAN relaxation, 128 runs (162 atoms): 371 to 2,532 s each on 16 vCPUs (AMD EPYC, Intel Xeon).", "HSE06 single point, 4 runs (162 atoms): 584 to 1,464 s each on 16 vCPUs (AMD EPYC, Intel Xeon)."]}